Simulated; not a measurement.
{"conductor": "Zr (hcp)", "boundary": "(32-53) twin boundary", "disorientation_deg": 43, "series": ["The resistance of grain boundaries in Zr (hcp): twins by 180° about the boundary's normal", "The resistance of the (32-53) twin boundary in hcp conductors"], "method": "Landauer transmission at zero bias between two semi-infinite perfect crystals, from plane-wave PAW DFT in our DFT code, in r²SCAN, PBEsol and LAK (the meta-GGA of Lebeda, Aschebrock and Kümmel), all on one structure. The junction's potential comes from a slab of 184 atoms, with about 15 Å or more of each crystal, k-points that span 38 Å or more, a Gaussian smearing of 0.1 eV and no search for lower electronic states. Each crystal's potential comes from a bulk run of its own. The plane waves fade out smoothly around 300 eV in r²SCAN, 300 eV in PBEsol and 570 eV in LAK. The conductance per area, G, is averaged over the electrons' energies at 300 K, with the atoms at rest, and is summed over 493 inequivalent k-points in r²SCAN, which the program refined. With G₁ and G₂ the perfect crystals' ballistic conductances, the specific resistance is 1/G − (1/G₁ + 1/G₂)/2, a formula that takes the arriving electrons' directions to be randomised. 1 fΩ m² is 10⁻¹⁵ Ω m². In r²SCAN, PBEsol and LAK we left out the program's second self-consistent run, at 300 K and on refined k-points.", "structure_found_by": "The clean boundary is flat, ordered and at 0 K. 9,931 trials on interatomic potentials, ranked by the learned potential PET-MAD, proposed its forms. r²SCAN relaxed the best in a periodic bicrystal, whose boundaries are about 13 Å apart, and this is the lowest that ended soundly, or the simplest that ties with it. It was then set between two perfect crystals at r²SCAN's lattice, which were held at the offset of that bicrystal's grains, and r²SCAN relaxed the 25 Å between them again, in a slab with about 7 Å or more of each.", "tests": "On 15 ordered grain boundaries in 11 conductors, 25 Å of each crystal in the slab changed the resistance by at most 0.5%. Relaxing a region about 10 Å thicker around each of those boundaries changed its resistance by at most 2%. As a second code, SIESTA with TBtrans repeated 200 of our smaller ordered boundaries in PBEsol, on the same structures and by the same formula. Of those, 95 had a guest, and 183 were drawn at random. It gave no result on 2 more. Our DFT code's whole resistance differed from SIESTA's by a median 1.3%, and by at most 20%.", "lab_check": "This method missed its lab check. As a share of what measured polycrystals show for each boundary crossed, which is itself uncertain by up to twofold, the median resistance of clean coincidence boundaries was about 90% in Al, 20% in Cu and 20% in Ni. Against less certain measurements it was about 50% in Au and 80% in Mo. Aluminium's coherent twin resisted 9 times as much as in its one measurement, in each of two programs. Earlier studies by this method missed too, as real boundaries in bulk metals resisted more than the calculated ones.", "doubts": ["Some of these results are doubtful; see the notes after them."], "results": {"r²SCAN": {"specific_resistance_fOhm_m2": 2.59, "conductance_per_fOhm_m2": 0.2172, "perfect_crystal's_ballistic_conductance_per_fOhm_m2": 0.497, "percent_of_channels_reflected": 56.3, "program's_estimate_of_the_k_sum's_error_in_the_conductance_percent": 0.7}, "PBEsol": {"specific_resistance_fOhm_m2": 2.56, "conductance_per_fOhm_m2": 0.2248, "perfect_crystal's_ballistic_conductance_per_fOhm_m2": 0.529, "percent_of_channels_reflected": 57.5, "program's_estimate_of_the_k_sum's_error_in_the_conductance_percent": 0.7}, "LAK": {"specific_resistance_fOhm_m2": 2.55, "conductance_per_fOhm_m2": 0.2165, "perfect_crystal's_ballistic_conductance_per_fOhm_m2": 0.483, "percent_of_channels_reflected": 55.1, "program's_estimate_of_the_k_sum's_error_in_the_conductance_percent": 0.7}}, "range_across_methods_as_percent_of_their_mean": 1.8, "resistivity_that_one_such_boundary_across_a_line_every_10_nm_would_add_uOhm_cm": {"r²SCAN": 25.9, "PBEsol": 25.6, "LAK": 25.5}, "copper_calculated_likewise": {"boundary": "Σ5 (210)[001] symmetric tilt boundary", "specific_resistance_fOhm_m2": {"r²SCAN": 0.142, "PBEsol": 0.14, "LAK": 0.146}, "this_boundary's_over_that": {"r²SCAN": 18, "PBEsol": 18, "LAK": 17}}, "the_boundary": {"about": "In r²SCAN, for the clean boundary in the periodic bicrystal. A bond joins atoms within 3.9 Å. An atom is disturbed if its neighbours lie, as a root mean square, over a tenth of the shortest bond from their places in either grain. The grains are distorted even in their middles, so the bicrystal's two boundaries interact. ", "lattice_constants_A": [3.245, 3.245, 5.154], "energy_J_m2": 0.631, "excess_volume_A3_per_A2": 0.0, "repeat's_area_A2": 77.9, "the_boundary's_plane_is": "a glide plane", "disturbed_atoms_per_nm2": 25.7, "net_bonds_missing_per_nm2": 3.9, "shortest_distances_A": {"bicrystal": {"Zr–Zr": 2.8}, "bulk": {"Zr–Zr": 3.19}}}, "its_electrons": {"method": "r²SCAN", "percent_reflected_at_0.15_eV_below_the_Fermi_level_at_it_and_0.15_eV_above": [53, 56, 60]}, "structure": {"repeat_in_the_plane_A": [[6.0905, 0.0, 0.0], [0.039, 12.7851, 0.0]], "lower_crystal": {"fills_the_heights_below_A": 0.604, "vectors_A": [[6.0905, 0.0, 0.0], [0.039, 12.7851, 0.0], [2.5935, -4.9498, 0.6036]], "atoms_A": [["Zr", 0.471, 11.651, 6.389], ["Zr", 3.516, 11.034, 5.685]]}, "atoms_between_A": [["Zr", 0.921, 12.276, 0.832], ["Zr", 1.329, 5.06, 0.956], ["Zr", 3.507, 7.313, 1.468], ["Zr", 3.922, 0.112, 1.551], ["Zr", 0.03, 2.373, 2.064], ["Zr", 0.449, 7.933, 2.161], ["Zr", 2.653, 10.186, 2.653], ["Zr", 3.079, 3.007, 2.779], ["Zr", 5.256, 5.264, 3.311], ["Zr", 5.692, 10.831, 3.329], ["Zr", 1.763, 0.312, 3.857], ["Zr", 2.208, 5.88, 3.992], ["Zr", 4.371, 8.145, 4.532], ["Zr", 4.805, 0.94, 4.571], ["Zr", 0.91, 3.214, 5.095], ["Zr", 1.298, 8.756, 5.154], ["Zr", 3.51, 11.02, 5.638], ["Zr", 3.958, 3.827, 5.841], ["Zr", 0.051, 6.085, 6.36], ["Zr", 0.436, 11.618, 6.311], ["Zr", 2.638, 1.132, 6.844], ["Zr", 3.089, 6.652, 7.048], ["Zr", 5.227, 8.888, 7.614], ["Zr", 5.685, 1.77, 7.599], ["Zr", 2.161, 9.567, 8.028], ["Zr", 1.774, 4.03, 8.155], ["Zr", 4.398, 11.862, 8.628], ["Zr", 4.821, 4.679, 8.909], ["Zr", 1.383, 12.4, 9.21], ["Zr", 1.012, 6.908, 9.474], ["Zr", 3.482, 1.991, 9.847], ["Zr", 4.051, 7.404, 10.376], ["Zr", 6.092, 9.66, 10.518], ["Zr", 0.44, 2.566, 10.588], ["Zr", 2.858, 10.163, 10.799], ["Zr", 2.63, 4.85, 11.288], ["Zr", 5.566, 12.6, 11.434], ["Zr", 5.758, 5.273, 12.053], ["Zr", 2.556, 0.265, 12.168], ["Zr", 1.496, 7.629, 12.646], ["Zr", 4.327, 2.81, 12.988], ["Zr", 4.364, 10.532, 13.135], ["Zr", 1.319, 10.532, 13.427], ["Zr", 1.282, 2.81, 13.574], ["Zr", 4.541, 7.629, 13.915], ["Zr", 5.601, 0.265, 14.393], ["Zr", 2.713, 5.273, 14.508], ["Zr", 2.521, 12.6, 15.128], ["Zr", 5.675, 4.85, 15.274], ["Zr", 5.903, 10.163, 15.762], ["Zr", 3.485, 2.566, 15.973], ["Zr", 3.047, 9.66, 16.043], ["Zr", 1.006, 7.404, 16.185], ["Zr", 0.437, 1.991, 16.714], ["Zr", 4.057, 6.908, 17.088], ["Zr", 4.429, 12.4, 17.352], ["Zr", 1.775, 4.679, 17.652], ["Zr", 1.353, 11.862, 17.933], ["Zr", 4.82, 4.03, 18.407], ["Zr", 5.207, 9.567, 18.533], ["Zr", 2.64, 1.77, 18.962], ["Zr", 2.182, 8.888, 18.947], ["Zr", 6.134, 6.652, 19.513], ["Zr", 5.684, 1.132, 19.717], ["Zr", 3.481, 11.618, 20.25], ["Zr", 3.096, 6.085, 20.201], ["Zr", 0.913, 3.827, 20.72], ["Zr", 0.465, 11.02, 20.923], ["Zr", 4.343, 8.756, 21.408], ["Zr", 3.955, 3.214, 21.466], ["Zr", 1.76, 0.94, 21.99], ["Zr", 1.326, 8.145, 22.029], ["Zr", 5.253, 5.88, 22.569], ["Zr", 4.808, 0.312, 22.704], ["Zr", 2.647, 10.831, 23.232], ["Zr", 2.21, 5.264, 23.25], ["Zr", 0.033, 3.007, 23.783], ["Zr", 5.698, 10.186, 23.908], ["Zr", 3.494, 7.933, 24.4], ["Zr", 3.076, 2.373, 24.497], ["Zr", 0.877, 0.112, 25.01], ["Zr", 0.462, 7.313, 25.093], ["Zr", 4.374, 5.06, 25.606], ["Zr", 3.966, 12.276, 25.729]], "upper_crystal": {"fills_the_heights_above_A": 25.957, "vectors_A": [[-6.0905, 0.0, 0.0], [-0.039, -12.7851, 0.0], [-2.5935, 4.9498, 0.6036]], "atoms_A": [["Zr", 5.658, 1.134, 19.669], ["Zr", 2.613, 1.752, 18.965]]}}, "notes_on_the_results": {"doubts": ["Few or none of the search's random starts led straight to this form, so a lower one may well exist.", "A lower candidate was set aside, since its grains had distorted to their middles or its relaxation hadn't ended.", "The bicrystal in which it was searched was distorted even in its grains' middles, so thicker grains may have another form."]}, "run_times": ["r²SCAN relaxation between two leads, in our DFT code (132 atoms): 378 s on 32 vCPUs (AMD EPYC 9755).", "r²SCAN transmission in our DFT code (184 atoms): 214 s on one H100.", "PBEsol transmission in our DFT code (184 atoms): 226 s on one H100.", "LAK transmission in our DFT code (184 atoms): 366 s on one H100."]}